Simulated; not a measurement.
{"formula": "MgV2O4", "space_group": "Cm", "property": "dielectric response", "method": {"name": "r²SCAN+U (U = 1 eV on V) finite displacements for the vibrations and the Born charges, by forces and Berry phases, and HSE06 perturbation theory for the electronic permittivity, at 0 K, in its magnetic order", "program": "dft", "known_error": "In our tests of this method on magnetic insulators in which HSE06 gave a value, most of them with a U, the electronic permittivity was typically 5% from the measured one (12 crystals, whose mean errors reached 10%), and the static one typically 7% (15, many measured at room temperature, whose mean errors reached 21%)."}, "notes": ["Perturbation theory here doesn't take r²SCAN with spin, so the electronic permittivity is HSE06's, on the same structure.", "The indices and the reflectance, at normal incidence, hold well below the gap and above the vibrations, and the polarisability is by Clausius and Mossotti's relation. A single permittivity is a mean over directions, and the single index and the reflectance follow from the mean electronic permittivity. The principal indices are listed lowest first, and the birefringence is their spread.", "Tensors have x along a and y in the plane of a and b, and a Born tensor is that of the atom at its site's listed position, with a row for each direction of the field. An element's sites are numbered in the structure's order.", "The listed frequencies are harmonic, at Γ and transverse, with each degenerate set given once. Stability away from Γ wasn't calculated.", "The static permittivity is for a cell that keeps its shape, so it leaves out any part from a piezoelectric strain.", "The remaining notes are on the crystal's structure and ground state.", "In our tests on oxides, the gap in r²SCAN with a U missed measured ones by 0.5 eV on average, and was about as often too wide as too narrow.", "r²SCAN+U can choose the wrong magnetic order, or give one to a crystal that really has none.", "With a U, an order of the d orbitals can distort a crystal far more than it really does."], "caution": "Some of these results are doubtful; see the notes after them.", "values": {"static_permittivity": 11.8, "electronic_permittivity": 4.32, "ionic_permittivity": 7.44, "refractive_index": 2.08, "principal_refractive_indices": [2.007, 2.101, 2.129], "birefringence": 0.122, "reflectance_below_the_gap": 0.123, "electronic_polarisability_Å3_per_formula_unit": 9.37, "static_permittivity_tensor": [[10.9, 0, -0.5], [0, 13.7, 0], [-0.5, 0, 10.6]], "electronic_permittivity_tensor": [[4.41, 0, -0.04], [0, 4.53, 0], [-0.04, 0, 4.03]], "born_charges_e": [{"site": "Mg1", "mean": 2.06, "tensor": [[1.8, 0, -0.08], [0, 1.78, 0], [0.03, 0, 2.6]]}, {"site": "Mg2", "mean": 2.19, "tensor": [[2.09, 0, -0.06], [0, 2.08, 0], [-0.04, 0, 2.39]]}, {"site": "V1", "mean": 3.26, "tensor": [[3.38, 0, -0.73], [0, 3.8, 0], [-0.46, 0, 2.6]]}, {"site": "V2", "mean": 3.88, "tensor": [[3.58, 0, 0.03], [0, 3.76, 0], [0.06, 0, 4.29]]}, {"site": "V3", "mean": 3.23, "tensor": [[3.3, 0.04, 0.23], [-0.01, 3.77, 0.56], [0.04, 0.21, 2.63]]}, {"site": "O1", "mean": -2.07, "tensor": [[-1.67, 0, 0.28], [0, -2.57, 0], [0.29, 0, -1.96]]}, {"site": "O2", "mean": -1.97, "tensor": [[-1.96, 0, 0.04], [0, -2.04, 0], [-0.04, 0, -1.91]]}, {"site": "O3", "mean": -2.54, "tensor": [[-1.88, 0, 0.11], [0, -2.19, 0], [0.21, 0, -3.55]]}, {"site": "O4", "mean": -2.32, "tensor": [[-2.42, 0, 0.62], [0, -2.55, 0], [0.45, 0, -2.0]]}, {"site": "O5", "mean": -2.05, "tensor": [[-2.23, -0.34, -0.04], [-0.46, -2.07, 0.22], [-0.11, 0.24, -1.87]]}, {"site": "O6", "mean": -2.42, "tensor": [[-2.53, 0.21, -0.31], [0.29, -2.74, 0.69], [-0.19, 0.54, -2.0]]}], "infrared_active_frequencies_cm-1": [156, 184, 189, 194, 201, 213, 220, 255, 262, 279, 286, 289, 341, 351, 370, 372, 387, 396, 396, 403, 420, 421, 435, 435, 439, 469, 479, 480, 491, 508, 509, 552, 555, 573, 594, 604, 625, 640, 684], "permittivity_that_each_adds": [0.52, 0.01, 0.07, 0.0, 0.13, 0.22, 0.23, 0.12, 0.07, 0.07, 0.02, 0.03, 0.01, 0.0, 0.02, 0.03, 0.38, 0.01, 0.69, 0.72, 0.92, 0.59, 0.92, 0.03, 0.07, 0.0, 0.03, 0.07, 0.0, 0.0, 0.03, 0.31, 0.39, 0.37, 0.2, 0.07, 0.03, 0.03, 0.01], "other_optical_frequencies_cm-1": [], "highest_polar_longitudinal_frequency_cm-1": 760}, "structure": {"cell": {"a": 10.288, "b": 5.924, "c": 5.953, "beta": 124.63}, "sites": [["Mg", "2a", 0, 0, 0], ["Mg", "2a", 0.3761, 0, 0.1272], ["V", "2a", 0.0006, 0, 0.4926], ["V", "2a", 0.6218, 0, 0.8655], ["V", "4b", 0.2474, 0.2461, 0.4946], ["O", "2a", 0.243, 0, 0.2673], ["O", "2a", 0.2435, 0, 0.7252], ["O", "2a", 0.7518, 0, 0.2578], ["O", "2a", 0.7535, 0, 0.73], ["O", "4b", 0.0106, 0.2313, 0.2664], ["O", "4b", 0.4907, 0.2645, 0.7328]], "relaxed_in": "r²SCAN+U (U = 1 eV on V)", "starting_structure": "a calculated one from the Alexandria database"}, "ground_state": {"method": "r²SCAN+U", "program": "dft", "energy_above_hull_meV_per_atom": 38, "magnetic_order": "antiferromagnetic"}, "notes_on_the_results": {"notes": ["Of the 7.44 that the ions add to the mean permittivity, 0.92 comes from the vibration at 420 cm⁻¹ (kinetic energy 58% O and 33% V), 0.92 from that at 435 cm⁻¹ (43% V, 43% O and 14% Mg) and 0.72 from that at 403 cm⁻¹ (61% O, 25% Mg and 14% V). The lowest vibration that adds 0.1 or more is at 156 cm⁻¹ (92% O), and adds 0.52. The polar vibrations' mean frequency, weighted by what each adds and taken over inverse squares, is 321 cm⁻¹.", "The lowest optical vibration's kinetic energy is 92% O, and the highest one's 99% O.", "Where the gap without exact exchange is narrow or closed, as it is here, HSE06's electronic permittivity can be far off.", "For comparison, the crystal was relaxed again and calculated wholly in PBEsol, with a U of 2.4 eV on V. Its volume there is 0.5% smaller. Its gap on the k-mesh is then 1.28 eV. That gives a mean electronic permittivity of 5.60 and a static one of 13.4, with the lowest vibration at 176 cm⁻¹. That relaxation, and any run in PBEsol with phonons or Berry phases, count in this record's times, but not in its values.", "The remaining notes are on the crystal's structure and ground state.", "The crystal's structure is within 0.1 Å of space group R3m.", "The crystal's relaxation began in space group R3m with 14 atoms in the primitive cell, and didn't keep that symmetry.", "The crystal lies 38 meV per atom above another structure of this formula, one from the Materials Project in space group I4_1/a."]}, "run_times": {"this_property": ["r²SCAN+U finite-difference Γ-point phonons with their ground state (28 atoms, 81 k-points, spin-polarised): 36 min on 16 vCPUs (AMD EPYC).", "r²SCAN+U single point with Berry-phase polarisation, 51 runs (28 atoms, 7×7×7 k-mesh, spin-polarised): 71 s to 6.0 min each on 16 vCPUs (AMD EPYC), summing to 2.8 h.", "HSE06 single point (28 atoms, 30 k-points, spin-polarised): 13 min on 16 vCPUs (AMD EPYC).", "HSE06 DFPT permittivity and Born charges with their ground state (28 atoms, 30 k-points, further k-points of its own for the field's response, spin-polarised): 14 min on 32 vCPUs (AMD EPYC).", "PBEsol+U single point, 2 runs (28 atoms, 32 k-points, spin-polarised): 21 to 31 s each on 4 vCPUs (AMD EPYC).", "PBEsol+U single point (28 atoms, 147 k-points, spin-polarised): 31 s on 16 vCPUs (AMD EPYC).", "PBEsol+U search for the lowest filling of the orbitals (28 atoms, 15 k-points, spin-polarised, light settings): 1.8 min on 4 vCPUs (AMD EPYC).", "PBEsol+U relaxation (28 atoms, 32 k-points, spin-polarised, 6 steps): 21 s on 16 vCPUs (AMD EPYC).", "PBEsol+U single point with band energies, 2 runs (28 atoms, 147 k-points, spin-polarised): 34 s (bands at 15 k-points) and 57 s (bands at 79 k-points) on 16 vCPUs (AMD EPYC).", "PBEsol+U DFPT Γ-point phonons, permittivity and Born charges with their ground state (28 atoms, 81 k-points, 160-point k-mesh for the field's response in a reduced basis, spin-polarised): 2.1 h on 32 vCPUs (AMD EPYC).", "Together these used 134 vCPU-hours."]}}